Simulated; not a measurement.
{"formula": "Pb3ZrTi2O9", "space_group": "Cm", "property": "self-trapping of a carrier as a small polaron", "of": {"carrier": "hole"}, "method": {"name": "r²SCAN supercell at one k-point, searched from several distortions in PBEsol, with the carrier's self-interaction avoided by taking its energy from an orbital of the distorted, neutral cell and its forces from a run with a twentieth of it, and corrected for the cell's size", "program": "VASP 6.6.1, with our DFT code for the permittivities, and pydefect 0.10.1 for the correction", "known_error": "In 34 cases in oxides and halides, of which only three were free holes, it agreed with measurement on whether a carrier traps itself."}, "notes": ["The values leave out spin–orbit coupling.", "The remaining notes are on the crystal's structure and ground state.", "The gap in r²SCAN is typically 20 to 30% too narrow, by our tests."], "structure": {"cell": {"a": 10.277, "b": 5.603, "c": 7.035, "beta": 85.87}, "sites": [["Pb", "2a", 0, 0, 0], ["Pb", "2a", 0.3346, 0, 0.3257], ["Pb", "2a", 0.6577, 0, 0.6918], ["Zr", "2a", 0.976, 0, 0.4957], ["Ti", "2a", 0.3055, 0, 0.8242], ["Ti", "2a", 0.6511, 0, 0.1651], ["O", "2a", 0.1192, 0, 0.6615], ["O", "2a", 0.4409, 0, -0.0332], ["O", "2a", 0.7878, 0, 0.3039], ["O", "4b", 0.0345, 0.2623, 0.297], ["O", "4b", 0.1962, 0.2527, -0.0254], ["O", "4b", 0.358, 0.2449, 0.6414]], "relaxed_in": "r²SCAN", "starting_structure": "a calculated one from the Materials Project"}, "values": {"trapping_energy_eV": 0.0}, "ground_state": {"method": "r²SCAN", "program": "our DFT code", "energy_above_hull_meV_per_atom": 20, "magnetic_order": "none"}, "notes_on_the_results": {"notes": ["The supercell has 90 atoms, and its images lie 10.3 Å apart. In that cell, at one mean-value k-point, away from Γ, VASP relaxed six starting distortions with PBEsol, and then with r²SCAN the lowest that stayed localised and the likeliest that didn't. In r²SCAN, at that k-point, the undistorted cell's highest filled orbital is 69% on O and 28% on Pb, counting only what lies within spheres about the atoms. The hole's level is the energy of the highest filled orbital of the distorted, neutral cell.", "A localised hole is only metastable, and costs 0.02 eV more than a free one at the valence-band top. So the trapping energy is given as 0, though that cost is within this method's error. Its level lies 0.61 eV above that edge, and the distortion costs 0.63 eV.", "26% of its orbital is on one Pb, with 21% in all on two O nearby. The Pb's 5 bonds to O, of 2.47 to 2.60 Å, shorten by between 0.10 and 0.18 Å.", "These energies already include pydefect's correction for the cell's small size, mostly for the ions' polarisation beyond it. It lowers the hole's energy by 0.27 eV and deepens its level by 0.52 eV, but those parts depend on the supercell, and only the totals belong to the crystal. The correction uses a high-frequency permittivity of 5.7 to 6.1 by axis, and a static permittivity of 22 to 172 by axis.", "A starting distortion around a single atom was calculated for O and Pb, and for no other element. A lower state may have been missed, since the starting structures covered two of the six sites of O and two of the three sites of Pb."]}, "run_times": {"this_property": ["Our DFT code, r²SCAN single point (15 atoms, 48 k-points): 14 s on 4 vCPUs (Intel Xeon).", "Our DFT code, r²SCAN DFPT Γ-point phonons, permittivity and Born charges with their ground state (15 atoms, 48 k-points, further k-points of its own for the field's response): 40 s on 16 vCPUs (AMD EPYC).", "Our DFT code, r²SCAN DFPT Γ-point phonons with their ground state (15 atoms, 240 k-points): 98 s on 16 vCPUs (AMD EPYC).", "pydefect, finite-size charge corrections, 7 runs: 3 to 13 s each on 4 vCPUs (AMD EPYC), summing to 59 s."]}}